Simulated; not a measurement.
{"formula": "ScHf3Zr6", "space_group": "C2/m", "property": "electric field gradients and quadrupole couplings", "method": {"name": "r²SCAN", "program": "dft", "known_error": "In our tests on 74 crystals, 83 quadrupole couplings of various elements lay typically 10% from the measured ones, and within 25% four times in five, though small ones can be far off."}, "notes": ["The gradients are for atoms at rest. Vzz is the tensor's principal value of largest size. A coupling is the size of eQVzz/h, for the isotope's tabulated quadrupole moment Q (Stone, IAEA, INDC(NDS)-0833, 2021). A site's number counts its element's sites in the structure's order.", "Spin–orbit coupling is left out, which can move the gradients at and beside Hf. In our tests it moved some heavy elements' by next to nothing, and Bi's in Bi₂Se₃ by over half."], "caution": "Some of these results are doubtful; see the notes after them.", "structure": {"cell": {"a": 30.912, "b": 3.146, "c": 10.025, "beta": 108.86}, "sites": [["Sc", "4i", 0.073, 0, 0.2099], ["Hf", "4i", 0.3259, 0, 0.7091], ["Hf", "4i", 0.3289, 0, 0.1932], ["Hf", "4i", 0.4766, 0, 0.6029], ["Zr", "4i", 0.0722, 0, 0.6872], ["Zr", "4i", 0.1245, 0, 0.9973], ["Zr", "4i", 0.2213, 0, 0.5913], ["Zr", "4i", 0.2248, 0, 0.0991], ["Zr", "4i", 0.3748, 0, 0.4975], ["Zr", "4i", 0.4714, 0, 0.0963]], "relaxed_in": "r²SCAN", "starting_structure": "a calculated one from the Alexandria database"}, "values": {"sites": {"Sc": {"Vzz_1e21_V_per_m2": 1.95, "asymmetry": 0.44, "Vzz_axis": "towards a neighbouring Zr", "isotope": "45Sc", "quadrupole_coupling_size_MHz": 10.4, "highest_NQR_line_MHz": 2.18}, "Hf1": {"Vzz_1e21_V_per_m2": 12.3, "asymmetry": 0.3, "isotope": "177Hf", "quadrupole_coupling_size_MHz": 1005, "highest_NQR_line_MHz": 213}, "Hf2": {"Vzz_1e21_V_per_m2": -9.1, "asymmetry": 0.67, "isotope": "177Hf", "quadrupole_coupling_size_MHz": 741, "highest_NQR_line_MHz": 151}, "Hf3": {"Vzz_1e21_V_per_m2": -6.04, "asymmetry": 0.84, "isotope": "177Hf", "quadrupole_coupling_size_MHz": 492, "highest_NQR_line_MHz": 97.5}, "Zr1": {"Vzz_1e21_V_per_m2": 6.55, "asymmetry": 0.41, "isotope": "91Zr", "quadrupole_coupling_size_MHz": 27.9, "highest_NQR_line_MHz": 8.11}, "Zr2": {"Vzz_1e21_V_per_m2": -1.44, "asymmetry": 0.04, "isotope": "91Zr", "quadrupole_coupling_size_MHz": 6.11, "highest_NQR_line_MHz": 1.83}, "Zr3": {"Vzz_1e21_V_per_m2": 4.88, "asymmetry": 0.05, "isotope": "91Zr", "quadrupole_coupling_size_MHz": 20.8, "highest_NQR_line_MHz": 6.22}, "Zr4": {"Vzz_1e21_V_per_m2": 7.72, "asymmetry": 0.6, "isotope": "91Zr", "quadrupole_coupling_size_MHz": 32.9, "highest_NQR_line_MHz": 9.29}, "Zr5": {"Vzz_1e21_V_per_m2": 3.62, "asymmetry": 0.85, "isotope": "91Zr", "quadrupole_coupling_size_MHz": 15.4, "highest_NQR_line_MHz": 4.18}, "Zr6": {"Vzz_1e21_V_per_m2": -5.24, "asymmetry": 0.79, "isotope": "91Zr", "quadrupole_coupling_size_MHz": 22.3, "highest_NQR_line_MHz": 6.11}}}, "ground_state": {"method": "r²SCAN", "program": "dft", "energy_above_hull_meV_per_atom": 72, "magnetic_order": "none"}, "notes_on_the_results": {"notes": ["At Hf1, Hf2, Hf3, Zr1, Zr2, Zr3, Zr4, Zr5 and Zr6, a coarser mesh of k-points may change the gradient by up to a quarter, or by 0.04 × 10²¹ V/m² where it is small.", "Where the asymmetry is near 1, Vzz's sign and axis say little."]}, "run_times": {"this_property": ["r²SCAN single point with electric field gradients, 2 runs (20 atoms): 95 s (320 k-points) and 1.9 min (480 k-points) on 16 vCPUs (Intel Xeon)."]}}